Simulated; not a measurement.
{"formula": "Mn3O2(BO3)", "space_group": "Pbam", "property": "electric field gradients and quadrupole couplings", "method": {"name": "r²SCAN+U (U = 1.7 eV on Mn)", "program": "dft", "known_error": "In our tests on 74 crystals, none a known magnet or with a U, 83 quadrupole couplings lay typically 10% from the measured ones, but small ones can be far off, and in four salts with nearly degenerate d orbitals Fe's Mössbauer splittings were mostly 1.6 to 3 times too large."}, "notes": ["The gradients are for atoms at rest. Vzz is the tensor's principal value of largest size. A coupling is the size of eQVzz/h, for the isotope's tabulated quadrupole moment Q (Stone, IAEA, INDC(NDS)-0833, 2021). A site's number counts its element's sites in the structure's order.", "The gradients are those of the magnetic state, whose order, uneven filling of the orbitals or slight distortion can give a site a gradient or an asymmetry that the structure's symmetry forbids. Where it makes a site's atoms differ, the largest is given. An NQR line leaves out the hyperfine field of that order, which would split it.", "The remaining notes are on the crystal's structure and ground state.", "In our tests on oxides of divalent Mn or Ni, the gap in r²SCAN with a U was mostly too narrow, by up to 1.8 eV.", "r²SCAN+U can choose the wrong magnetic order, or give one to a crystal that really has none."], "caution": "Some of these results are doubtful; see the notes after them.", "values": {"sites": {"Mn1": {"Vzz_1e21_V_per_m2": -2.25, "asymmetry": 0.6, "isotope": "55Mn", "quadrupole_coupling_size_MHz": 17.9, "highest_NQR_line_MHz": 5.07}, "Mn2": {"Vzz_1e21_V_per_m2": -2.75, "asymmetry": 0.5, "isotope": "55Mn", "quadrupole_coupling_size_MHz": 21.9, "highest_NQR_line_MHz": 6.29}, "Mn3": {"Vzz_1e21_V_per_m2": 4.79, "asymmetry": 0.48, "isotope": "55Mn", "quadrupole_coupling_size_MHz": 38.2, "highest_NQR_line_MHz": 11.0}, "Mn4": {"Vzz_1e21_V_per_m2": -3.1, "asymmetry": 0.77, "isotope": "55Mn", "quadrupole_coupling_size_MHz": 24.7, "highest_NQR_line_MHz": 6.78}, "B": {"Vzz_1e21_V_per_m2": 2.63, "asymmetry": 0.05, "Vzz_axis": "along c", "isotope": "11B", "quadrupole_coupling_size_MHz": 2.58, "highest_NQR_line_MHz": 1.29}, "O1": {"Vzz_1e21_V_per_m2": 5.75, "asymmetry": 0.45, "isotope": "17O", "quadrupole_coupling_size_MHz": 3.56, "highest_NQR_line_MHz": 1.03}, "O2": {"Vzz_1e21_V_per_m2": 5.94, "asymmetry": 0.64, "isotope": "17O", "quadrupole_coupling_size_MHz": 3.68, "highest_NQR_line_MHz": 1.03}, "O3": {"Vzz_1e21_V_per_m2": 6.01, "asymmetry": 0.71, "isotope": "17O", "quadrupole_coupling_size_MHz": 3.72, "highest_NQR_line_MHz": 1.03}, "O4": {"Vzz_1e21_V_per_m2": -3.59, "asymmetry": 0.93, "isotope": "17O", "quadrupole_coupling_size_MHz": 2.22, "highest_NQR_line_MHz": 0.594}, "O5": {"Vzz_1e21_V_per_m2": -6.09, "asymmetry": 0.47, "isotope": "17O", "quadrupole_coupling_size_MHz": 3.77, "highest_NQR_line_MHz": 1.09}}}, "structure": {"cell": {"a": 9.496, "b": 12.916, "c": 3.029}, "sites": [["Mn", "2a", 0, 0, 0], ["Mn", "2d", 0, 0.5, 0.5], ["Mn", "4g", 0.2446, 0.386, 0], ["Mn", "4h", 0.0037, 0.2263, 0.5], ["B", "4g", 0.2261, 0.6386, 0], ["O", "4g", 0.1275, 0.1392, 0], ["O", "4g", 0.153, 0.7314, 0], ["O", "4g", 0.1536, 0.5465, 0], ["O", "4h", 0.1192, 0.359, 0.5], ["O", "4h", 0.121, 0.9199, 0.5]], "relaxed_in": "r²SCAN+U (U = 1.7 eV on Mn)", "starting_structure": "a measured one from the Crystallography Open Database"}, "ground_state": {"method": "r²SCAN+U", "program": "dft", "energy_above_hull_meV_per_atom": 0, "magnetic_order": "antiferromagnetic"}, "notes_on_the_results": {"notes": ["Among the atoms of B, Vzz lies along 4 different directions.", "By Löwdin's projections, B's p orbital along the axis of Vzz holds 0.54 electrons, and the two across it 0.64 each on average. These counts move charge from anions to cations, so they compare only between sites with like neighbours, and to about 0.03 electron. In our tests an imbalance of under 0.2 electron followed the gradient poorly.", "Where the asymmetry is near 1, Vzz's sign and axis say little.", "The remaining notes are on the crystal's structure and ground state.", "Its volume ends 6% larger than in the measured structure from which it began, which is beyond the usual error.", "In its magnetic order, a distortion shifts atoms by up to 0.06 Å, which is averaged out in the structure that is given.", "The electrons with a U may settle in several states, and this is the lowest that a search found in this cell."]}, "run_times": {"this_property": ["r²SCAN+U single point with electric field gradients (72 atoms, 48 k-points, spin-polarised): 5.6 min on 16 vCPUs (AMD EPYC).", "r²SCAN+U single point (72 atoms, 48 k-points, spin-polarised): 6.7 min on 16 vCPUs (AMD EPYC).", "Together these used 3.3 vCPU-hours."]}}